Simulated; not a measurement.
{"material": "amorphous Dy₁O₁.₀₉N₀.₂₇ on GaN", "family": "amorphous insulators on GaN and silicon carbide", "design": {"channel": "GaN", "host": "Dy", "guest": null, "share": 0.2, "nitrogen": 0.2}, "what": "one cell of amorphous Dy₁O₁.₀₉N₀.₂₇", "formula": "Dy41N11O45", "method": "Quenched from the melt with the learned potential PET-MAD, which also gave the vibrations, and relaxed with its cell in r²SCAN (our DFT code). The gap with vibrations is from one snapshot, so its difference from the gap at rest is noisy. A gap is at Γ. It passes over one filled level for every 20 anions, and up to as many empty ones that are spread over fewer than ten atoms. The optical permittivity is from r²SCAN in VASP.", "check_against_measurements": {"summary": "Barriers for holes were compared with 18 photoemission values from three groups, mostly of simple oxides on GaN. A change of insulator within one group's values was 0.63 eV off, against 1.03 eV for predicting no change, but among the metal oxides alone it was hardly better than predicting no change. Barriers for electrons failed the same check (1.6 eV off, no better than no change), and oxynitrides, the interface's own dipole and the other properties are unchecked.", "properties": {"barrier for holes": {"bar": "missed, with an error in a change of 0.63 eV, where 0.5 was allowed and predicting no change gives 1.03", "least_change_taken_as_resolved": "0.65 eV"}}, "failed": {"barrier for electrons": "an error in a change of 1.63 eV, against a bar of 0.50 and 1.60 for predicting no change"}}, "known_limit": "Against 12 measured cases on GaN and SiC, ten of this method's conduction edges were within about 0.8 eV, as often high as low. MgO's was about 3 eV too low, and that of an oxide of Al and Ti 1.5 eV too high. So a change in the barrier for electrons between insulators was no better than predicting none. Where our DFT code holds a lanthanide's 4f shell in the core, it uses pslibrary's PAW files with an added f projector. That projector was set by agreement with VASP, so a repeat in VASP isn't wholly independent.", "caveats": ["The learned potential treated Dy as Y. DFT has Dy with its 4f shell in the core, so the edges leave out any 4f levels.", "By our own rule, a cell is partly crystallised if its cations' strongest Bragg peak is over half a perfect crystal's. Glassy ones have 0.15 to 0.4 of it, and some lie between.", "The hybrid's gaps of these glasses can miss those of real films by about 2 eV either way. Silica's is 9.9 eV against a measured 8.9 (Afanas'ev and Stesmans, 2000), and MgO's barriers on GaN are 2.3 eV for holes and 0.1 for electrons, against a measured 1.2 and 2.8 (Supardan and colleagues, 2019)."], "quench_ps": 13.8, "partly_crystallised": false, "density_g_cm3": 8.217, "optical_permittivity_zz": 4.447, "gap_ev": {"r2scan": 2.437, "hse06": 3.213, "dielectric_dependent_pbe0": 3.742, "dielectric_dependent_pbe0_with_vibrations": 3.612}, "cations": {"Dy": {"anions_around": 5.683, "median_bond_angstrom": 2.285}}, "largest_force_left_ev_angstrom": 0.052, "structure_from_learned_potential": {"lattice_angstrom": [[11.554, 0.0, 0.0], [0.0, 11.554, 0.0], [0.0, 0.0, 11.554]], "sites_fractional": [["Dy", 0.4535, 0.6605, 0.8156], ["O", 0.3713, 0.7977, 0.1785], ["Dy", 0.1503, 0.963, 0.5804], ["O", 0.417, 0.8056, 0.9433], ["O", 0.066, 0.4916, 0.0247], ["O", 0.3152, 0.563, 0.152], ["Dy", 0.1816, 0.0367, 0.0643], ["Dy", 0.6204, 0.6453, 0.5882], ["Dy", 0.2479, 0.2551, 0.8786], ["Dy", 0.817, 0.3893, 0.6517], ["Dy", 0.3561, 0.9439, 0.3074], ["Dy", 0.9207, 0.7073, 0.5684], ["Dy", 0.4605, 0.8989, 0.5587], ["O", 0.0778, 0.4716, 0.2764], ["O", 0.8182, 0.4758, 0.0272], ["O", 0.9923, 0.9548, 0.1081], ["Dy", 0.0143, 0.8986, 0.8407], ["O", 0.0889, 0.8057, 0.4545], ["Dy", 0.7616, 0.1536, 0.8419], ["O", 0.5649, 0.5335, 0.9361], ["O", 0.1799, 0.9924, 0.2502], ["N", 0.2944, 0.0406, 0.4689], ["O", 0.8582, 0.8982, 0.3879], ["O", 0.3383, 0.0834, 0.959], ["Dy", 0.7288, 0.7677, 0.3255], ["N", 0.6891, 0.7623, 0.9473], ["Dy", 0.8592, 0.0055, 0.5451], ["Dy", 0.399, 0.6447, 0.3161], ["O", 0.9659, 0.8827, 0.6576], ["Dy", 0.5283, 0.3682, 0.8253], ["O", 0.3721, 0.3153, 0.734], ["N", 0.4835, 0.0882, 0.2362], ["Dy", 0.0155, 0.869, 0.2897], ["N", 0.1941, 0.0906, 0.7315], ["O", 0.7754, 0.6939, 0.7033], ["Dy", 0.8419, 0.8357, 0.042], ["O", 0.5913, 0.8891, 0.409], ["O", 0.6148, 0.234, 0.9659], ["N", 0.5188, 0.5227, 0.6953], ["Dy", 0.1942, 0.3916, 0.1357], ["Dy", 0.4661, 0.1752, 0.0553], ["O", 0.848, 0.2314, 0.9946], ["Dy", 0.704, 0.8557, 0.7765], ["O", 0.7132, 0.3545, 0.4858], ["Dy", 0.1618, 0.1614, 0.3729], ["O", 0.9058, 0.7301, 0.2045], ["O", 0.0017, 0.1943, 0.2876], ["Dy", 0.622, 0.179, 0.5883], ["O", 0.8457, 0.9678, 0.8952], ["O", 0.9079, 0.242, 0.7577], ["Dy", 0.5542, 0.7912, 0.0842], ["N", 0.5394, 0.789, 0.6916], ["O", 0.2017, 0.2967, 0.5233], ["N", 0.0713, 0.5956, 0.6118], ["O", 0.5796, 0.6486, 0.2196], ["O", 0.7287, 0.0321, 0.6828], ["O", 0.2717, 0.2785, 0.2712], ["Dy", 0.4451, 0.2551, 0.3212], ["O", 0.359, 0.7871, 0.4297], ["O", 0.2793, 0.5476, 0.458], ["O", 0.5615, 0.3692, 0.2155], ["N", 0.1068, 0.2143, 0.029], ["Dy", 0.4052, 0.4416, 0.5675], ["N", 0.772, 0.6322, 0.4523], ["Dy", 0.8526, 0.2656, 0.3781], ["Dy", 0.7255, 0.3257, 0.1047], ["Dy", 0.6718, 0.4865, 0.3596], ["N", 0.673, 0.2865, 0.7301], ["Dy", 0.221, 0.7043, 0.5458], ["Dy", 0.9413, 0.137, 0.1239], ["O", 0.1847, 0.8897, 0.9397], ["Dy", 0.3361, 0.9517, 0.8188], ["O", 0.9651, 0.7333, 0.9078], ["Dy", 0.337, 0.1697, 0.6115], ["O", 0.4703, 0.2704, 0.5048], ["Dy", 0.94, 0.5397, 0.1678], ["Dy", 0.0639, 0.236, 0.6559], ["O", 0.8177, 0.4147, 0.2566], ["Dy", 0.6622, 0.0343, 0.2914], ["N", 0.3712, 0.3393, 0.0113], ["O", 0.1178, 0.3703, 0.7962], ["O", 0.023, 0.095, 0.5184], ["O", 0.7698, 0.1736, 0.2138], ["O", 0.4695, 0.0525, 0.6763], ["O", 0.6975, 0.8902, 0.1675], ["Dy", 0.7578, 0.5912, 0.8868], ["O", 0.5133, 0.5497, 0.4438], ["O", 0.8971, 0.4908, 0.7965], ["O", 0.2637, 0.6285, 0.864], ["Dy", 0.1063, 0.4551, 0.4622], ["Dy", 0.0838, 0.5667, 0.8073], ["Dy", 0.9687, 0.3539, 0.9226], ["O", 0.7417, 0.1198, 0.4491], ["Dy", 0.4712, 0.4816, 0.0891], ["O", 0.2788, 0.8431, 0.6673], ["O", 0.9582, 0.3442, 0.5267], ["Dy", 0.2631, 0.7279, 0.0235]]}, "structure_after_r2scan": {"lattice_angstrom": [[11.519, -0.318, -0.046], [-0.318, 11.507, 0.233], [-0.046, 0.233, 11.504]], "sites_fractional": [["Dy", 0.4754, 0.6596, 0.831], ["O", 0.3504, 0.7974, 0.181], ["Dy", 0.1409, 0.9597, 0.5808], ["O", 0.4074, 0.8055, 0.9449], ["O", 0.081, 0.5037, 0.0154], ["O", 0.3232, 0.5586, 0.1454], ["Dy", 0.1713, 0.0286, 0.059], ["Dy", 0.6164, 0.6517, 0.5852], ["Dy", 0.2498, 0.2515, 0.881], ["Dy", 0.8273, 0.3945, 0.6503], ["Dy", 0.3386, 0.9448, 0.3098], ["Dy", 0.9248, 0.6998, 0.5739], ["Dy", 0.4684, 0.9028, 0.5621], ["O", 0.0868, 0.4889, 0.2692], ["O", 0.8359, 0.4687, 0.0205], ["O", 0.9851, 0.957, 0.1028], ["Dy", 0.004, 0.8994, 0.8424], ["O", 0.0895, 0.8052, 0.4547], ["Dy", 0.7585, 0.1537, 0.8441], ["O", 0.5867, 0.5155, 0.9416], ["O", 0.1675, 0.0018, 0.2482], ["N", 0.2883, 0.0474, 0.4659], ["O", 0.8632, 0.9084, 0.3704], ["O", 0.3339, 0.0787, 0.9589], ["Dy", 0.7302, 0.7658, 0.3247], ["N", 0.6642, 0.761, 0.9458], ["Dy", 0.8473, 0.9968, 0.5367], ["Dy", 0.3962, 0.6434, 0.315], ["O", 0.9588, 0.8779, 0.658], ["Dy", 0.5349, 0.3684, 0.8239], ["O", 0.3743, 0.3086, 0.7362], ["N", 0.48, 0.0801, 0.2437], ["Dy", 0.0143, 0.863, 0.2838], ["N", 0.1823, 0.0813, 0.7336], ["O", 0.7714, 0.6953, 0.7036], ["Dy", 0.8247, 0.8425, 0.0443], ["O", 0.621, 0.88, 0.4325], ["O", 0.6145, 0.2235, 0.9677], ["N", 0.5141, 0.5264, 0.6977], ["Dy", 0.1943, 0.3898, 0.1355], ["Dy", 0.4619, 0.1718, 0.0595], ["O", 0.8484, 0.2295, 0.9978], ["Dy", 0.7054, 0.856, 0.7745], ["O", 0.7184, 0.3495, 0.486], ["Dy", 0.1578, 0.1669, 0.3745], ["O", 0.896, 0.7282, 0.2014], ["O", 0.0109, 0.23, 0.2773], ["Dy", 0.6265, 0.1862, 0.588], ["O", 0.8417, 0.9716, 0.8928], ["O", 0.9086, 0.2497, 0.7617], ["Dy", 0.5396, 0.8023, 0.0893], ["N", 0.5389, 0.7883, 0.6924], ["O", 0.2023, 0.2978, 0.5264], ["N", 0.0765, 0.5883, 0.6029], ["O", 0.5732, 0.6583, 0.2209], ["O", 0.7273, 0.0366, 0.6812], ["O", 0.2775, 0.2895, 0.2789], ["Dy", 0.446, 0.2475, 0.3272], ["O", 0.3714, 0.7907, 0.4294], ["O", 0.2829, 0.5519, 0.4583], ["O", 0.5659, 0.3641, 0.2178], ["N", 0.1071, 0.2147, 0.027], ["Dy", 0.4016, 0.4391, 0.5687], ["N", 0.7772, 0.6293, 0.4569], ["Dy", 0.8554, 0.2698, 0.3751], ["Dy", 0.7272, 0.3253, 0.1015], ["Dy", 0.675, 0.4836, 0.3644], ["N", 0.677, 0.2918, 0.7303], ["Dy", 0.2269, 0.708, 0.5432], ["Dy", 0.9436, 0.1398, 0.1297], ["O", 0.1719, 0.8754, 0.9409], ["Dy", 0.3302, 0.9427, 0.8209], ["O", 0.9253, 0.7389, 0.9205], ["Dy", 0.3359, 0.1654, 0.6162], ["O", 0.4712, 0.2719, 0.5089], ["Dy", 0.9459, 0.5456, 0.1601], ["Dy", 0.0611, 0.2296, 0.656], ["O", 0.8177, 0.4225, 0.2543], ["Dy", 0.6612, 0.032, 0.2948], ["N", 0.3736, 0.335, 0.0153], ["O", 0.125, 0.3655, 0.7909], ["O", 0.0146, 0.0946, 0.5142], ["O", 0.773, 0.1754, 0.2165], ["O", 0.4644, 0.0495, 0.6828], ["O", 0.6887, 0.897, 0.1688], ["Dy", 0.7796, 0.6007, 0.8871], ["O", 0.5153, 0.5451, 0.4412], ["O", 0.9093, 0.4999, 0.7916], ["O", 0.2772, 0.6246, 0.8573], ["Dy", 0.1096, 0.456, 0.4565], ["Dy", 0.1074, 0.55, 0.7943], ["Dy", 0.9711, 0.3557, 0.9214], ["O", 0.7402, 0.1216, 0.4484], ["Dy", 0.479, 0.4781, 0.0919], ["O", 0.2753, 0.8476, 0.662], ["O", 0.9601, 0.3413, 0.5259], ["Dy", 0.2559, 0.7106, 0.0218]]}, "run_times": ["r²SCAN and HSE06 on the channel's crystal in our DFT code (4 atoms): 11 s on 16 vCPUs (Intel Xeon).", "melt, quench and vibrations of the glass with PET-MAD, 6 runs (97 atoms): 1,680 to 1,815 s each on 4 vCPUs (AMD EPYC).", "r²SCAN relaxation of the glass in our DFT code, 6 runs (97 atoms): 115 to 648 s each on 16 vCPUs (AMD EPYC, Intel Xeon).", "levels of the glass in our DFT code, once with HSE06 and twice with dielectric-dependent PBE0, 6 runs (97 atoms): 254 to 353 s each on 16 vCPUs (AMD EPYC).", "melt and quench of the insulator on the channel with PET-MAD, 10 runs (280 atoms): 1,324 to 10,022 s each on 16 vCPUs (AMD EPYC, Intel Xeon).", "r²SCAN relaxation of the stack in our DFT code, 10 runs (370 atoms): 465 to 1,111 s each on 16 vCPUs (AMD EPYC, Intel Xeon)."]}